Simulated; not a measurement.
{"series": "A metal's adatom takes a ligand from the terrace and desorbs (the metal and its face: Ti on Ti(0001); the element that it takes: I; the atoms of that element that it already has: 3; its other ligands, which are O atoms: 0)", "what_changes": "the atoms of that element on the cell's terrace", "about": "These values are gathered from the members' own records, and the series may have further members that aren't given here. A pair of members is compared in the methods that have both. The methods disagree on it if two put it in opposite orders, each by more than any stated margin, and it's otherwise too close to tell if one is within that margin. Signs are counted likewise. A percentage is null where the mean size is within the margin. Agreement between methods doesn't show that they're right.", "quantities": [{"quantity": "the barrier to the ligand's uptake, from the lowest earlier minimum, in eV", "methods_and_checks": ["Plane-wave PAW DFT on slabs in the DFT code, with no zero-point terms. A learned potential proposed the structures, r²SCAN+rVV10 converged them, and any other method is a single point on those. This sort of step hasn't been checked against measurements. In a related check of 14 measured bonds of H, O, Cl and I atoms to metals, r²SCAN+rVV10 overbound by a mean 12% (28% in the four with a halogen), where RPBE erred by 5%. The methods' agreement is therefore also counted without them. Each member's path starts from just one arrangement. So a difference of several tenths of an eV, or as much as a barrier itself, may only reflect the side from which the ligand comes, or a missed path."], "members": [{"member": "1", "note": "Its own record lists a doubt. It counts from a form of the surface 0.10 eV below the prepared one. One of its adsorbed product's ligands still sits in a hollow of the terrace. The barrier counts from before a move of 1.2 Å to the path's start, whose own saddle wasn't located. ", "r²SCAN+rVV10": 0.52, "rev-vdW-DF2": 0.48, "RPBE": 0.58}, {"member": "4", "note": "Its own record lists a doubt. One of its adsorbed product's ligands still sits in a hollow of the terrace. The barrier counts from before a move of 1.8 Å to the path's start, whose own saddle wasn't located. ", "r²SCAN+rVV10": 0.47, "RPBE": 0.38}]}, {"quantity": "the reaction energy of the ligand's uptake, to the lowest adsorbed product found, in eV", "methods_and_checks": ["Plane-wave PAW DFT on slabs in the DFT code, with no zero-point terms. A learned potential proposed the structures, r²SCAN+rVV10 converged them, and any other method is a single point on those. This sort of step hasn't been checked against measurements. In a related check of 14 measured bonds of H, O, Cl and I atoms to metals, r²SCAN+rVV10 overbound by a mean 12% (28% in the four with a halogen), where RPBE erred by 5%. The methods' agreement is therefore also counted without them."], "members": [{"member": "1", "note": "Its own record lists a doubt. It counts from a form of the surface 0.10 eV below the prepared one. One of its adsorbed product's ligands still sits in a hollow of the terrace.", "r²SCAN+rVV10": 0.45, "rev-vdW-DF2": 0.49, "RPBE": 0.55}, {"member": "4", "r²SCAN+rVV10": 0.27, "RPBE": 0.32}]}, {"quantity": "the desorption energy of the lowest adsorbed product found, in eV", "methods_and_checks": ["Plane-wave PAW DFT on slabs in the DFT code, with no zero-point terms. A learned potential proposed the structures, r²SCAN+rVV10 converged them, and any other method is a single point on those. This sort of step hasn't been checked against measurements. In a related check of 14 measured bonds of H, O, Cl and I atoms to metals, r²SCAN+rVV10 overbound by a mean 12% (28% in the four with a halogen), where RPBE erred by 5%. The methods' agreement is therefore also counted without them."], "members": [{"member": "1", "note": "Its own record lists a doubt. One of its adsorbed product's ligands still sits in a hollow of the terrace.", "r²SCAN+rVV10": 6.38, "rev-vdW-DF2": 6.21, "RPBE": 4.14}, {"member": "4", "r²SCAN+rVV10": 6.22, "rev-vdW-DF2": 6.31, "RPBE": 3.55}], "agreement": {"margin": 0.03, "rev-vdW-DF2 against r²SCAN+rVV10": {"on_each_member's_sign": {"agree": 2, "disagree": 0}, "on_each_pair's_order": {"agree": 0, "disagree": 1}, "mean_difference": -0.04, "mean_absolute_difference_as_percent_of_the_mean_size": 2.1, "mean_absolute_difference_in_changes_between_members_as_percent_of_their_mean_size": 162.5}, "RPBE against r²SCAN+rVV10": {"on_each_member's_sign": {"agree": 2, "disagree": 0}, "on_each_pair's_order": {"agree": 1, "disagree": 0}, "mean_difference": -2.46, "mean_absolute_difference_as_percent_of_the_mean_size": 39.0, "mean_absolute_difference_in_changes_between_members_as_percent_of_their_mean_size": 268.7}}}, {"quantity": "the reaction energy, to the product in the gas, in eV", "methods_and_checks": ["Plane-wave PAW DFT on slabs in the DFT code, with no zero-point terms. A learned potential proposed the structures, r²SCAN+rVV10 converged them, and any other method is a single point on those. This sort of step hasn't been checked against measurements. In a related check of 14 measured bonds of H, O, Cl and I atoms to metals, r²SCAN+rVV10 overbound by a mean 12% (28% in the four with a halogen), where RPBE erred by 5%. The methods' agreement is therefore also counted without them."], "members": [{"member": "1", "note": "Its own record lists a doubt. It counts from a form of the surface 0.10 eV below the prepared one. One of its adsorbed product's ligands still sits in a hollow of the terrace.", "r²SCAN+rVV10": 6.83, "rev-vdW-DF2": 6.7, "RPBE": 4.69}, {"member": "4", "note": "Its own record lists a doubt. One of its adsorbed product's ligands still sits in a hollow of the terrace.", "r²SCAN+rVV10": 6.49, "rev-vdW-DF2": 6.66, "RPBE": 3.87}], "agreement": {"margin": 0.03, "rev-vdW-DF2 against r²SCAN+rVV10": {"on_each_member's_sign": {"agree": 2, "disagree": 0}, "on_each_pair's_order": {"agree": 1, "disagree": 0}, "mean_difference": 0.02, "mean_absolute_difference_as_percent_of_the_mean_size": 2.3, "mean_absolute_difference_in_changes_between_members_as_percent_of_their_mean_size": 88.2}, "RPBE against r²SCAN+rVV10": {"on_each_member's_sign": {"agree": 2, "disagree": 0}, "on_each_pair's_order": {"agree": 1, "disagree": 0}, "mean_difference": -2.38, "mean_absolute_difference_as_percent_of_the_mean_size": 35.7, "mean_absolute_difference_in_changes_between_members_as_percent_of_their_mean_size": 141.2}}}]}